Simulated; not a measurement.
{"formula": "Sc3Rh4Cu", "space_group": "R-3m", "property": "optical response and colour of a metal", "method": {"name": "r²SCAN", "program": "dft", "known_error": "In our tests on 21 metals, its reflectance near 633 nm missed the measured one by 4 percentage points in the median, but by 19 to 28 in copper, TiN and AuAl₂, and in an earlier test by 38 in VN."}, "notes": ["The spectrum is that of independent particles, without local fields or spin–orbit coupling. The free electrons' damping isn't calculated, but taken as 0.1 eV. The transitions between bands are smeared by 0.1 eV, and their lifetimes, which would smooth peaks and dips, are left out.", "A reflectance is a flat surface's at normal incidence, and the colour is that of its mirror reflection in daylight. They and ε are means over polarisations. The film is free-standing and has that mean ε, and the sunlight is AM1.5G. The sphere is far smaller than the wavelength, and a value for a range is a mean over photon energy.", "The lowest plasmon is taken as the first energy at which ε₁ rises through zero with an ε₂ under 2, or under 5 if that zero is sharp. The strongest peak of energy loss can lie far higher. Over 8 eV ε₁ often grazes zero, so the plasmon can be many eV wide, and another zero could have counted. Its energy hasn't been tested against measurement."], "structure": {"cell": {"a": 4.437, "c": 21.723}, "sites": [["Sc", "3a", 0, 0, 0], ["Sc", "6c", 0, 0, 0.2427], ["Rh", "6c", 0, 0, 0.1231], ["Rh", "6c", 0, 0, 0.3758], ["Cu", "3b", 0, 0, 0.5]], "relaxed_in": "r²SCAN", "starting_structure": "a calculated one from the Alexandria database"}, "values": {"unscreened_plasma_energy_of_free_electrons_eV": 4.14, "least_unscreened_plasma_energy_over_polarisations_eV": 3.97, "polarisation_of_plasmon_and_onset": "none, as they are those of the mean ε", "lowest_plasmon_eV": 10.42, "interband_onset_eV": null, "reflectance_percent": {"450 nm": 43, "550 nm": 48, "633 nm": 56, "650 nm": 57}, "permittivity_at_633_nm": {"ε1": -4.0, "ε2": 16}, "interband_ε2": {"0.5 eV": 48, "0.75 eV": 41, "1 eV": 40, "1.25 eV": 39, "1.5 eV": 27, "2 eV": 15, "3 eV": 12, "5 eV": 15}, "plasmonic_quality_−ε1/ε2_at_633_nm": 0.24, "colour_CIELAB": {"L*": 76, "a*": 3, "b*": 7, "C*": 7}, "sunlight_absorbed_by_an_opaque_piece_percent": 42, "daylight_through_a_10_nm_film_percent": 31, "width_of_hyperbolic_range_eV": 0.0, "absorption_of_a_small_sphere_in_water_um2_per_um3": {"400 to 700 nm": 17, "700 to 1350 nm": 4.7}, "mean_interband_ε2_from_800_to_2500_nm": 38}, "ground_state": {"method": "r²SCAN", "program": "dft", "energy_above_hull_meV_per_atom": 0, "magnetic_order": "none"}, "notes_on_the_results": {"notes": ["The free electrons' plasma energy is 4.14 eV (4.2 across c and 4.0 along c). The mean ε₁ first rises through zero at 2.31 eV, but with an ε₂ of 14 that is too damped to count as a plasmon. The lowest zero that is sharp, or has little loss, is the plasmon at 10.42 eV.", "Up to 8 eV, the mean ε₂ of the transitions between bands has a local peak of 16 at 4.5 eV. It is already over 1 at 0.3 eV, the lowest energy that is looked at, so no onset is given. A clear window, in which it stays under 1 just above the plasmon, is looked for only where the plasmon lies under 5 eV.", "The absorption of a small sphere of it in water has no strong, clear peak between 0.5 and 5 eV, but rises to 36 μm² per μm³ by 5 eV. The sphere's plasmon needs ε₁ near −3.5 and a small ε₂.", "From 2.31 eV to 2.64 eV, ε₁ is negative for one polarisation and positive for another, and that is the widest of several such stretches. But to count as hyperbolic it has to be larger in size than ε₂ in both, and no such range is 0.05 eV wide. Within that stretch it comes nearest at 2.52 eV, where ε is 1.2 + 12i across c and −0.45 + 14i along c."]}, "run_times": {"this_property": ["r²SCAN single point with independent-particle optics (8 atoms, 500 k-points, 134 bands, k·p interpolation between the k-points): 95 s on 4 vCPUs (AMD EPYC)."]}}